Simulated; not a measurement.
{"formula": "BaLaCl5", "space_group": "C2/c", "property": "electric field gradients and quadrupole couplings", "method": {"name": "r²SCAN+rVV10", "program": "dft", "known_error": "In our tests on 74 crystals, 83 quadrupole couplings of various elements lay typically 10% from the measured ones, and within 25% four times in five, though small ones can be far off."}, "notes": ["The gradients are for atoms at rest. Vzz is the tensor's principal value of largest size. A coupling is the size of eQVzz/h, for the isotope's tabulated quadrupole moment Q (Stone, IAEA, INDC(NDS)-0833, 2021). A site's number counts its element's sites in the structure's order.", "The remaining notes are on the crystal's structure and ground state.", "The gap of a halide in r²SCAN+rVV10 is typically 25 to 35% too narrow, by our tests."], "caution": "Some of these results are doubtful; see the notes after them.", "values": {"sites": {"Ba": {"Vzz_1e21_V_per_m2": 4.69, "asymmetry": 0.14, "isotope": "137Ba", "quadrupole_coupling_size_MHz": 26.8, "highest_NQR_line_MHz": 13.4}, "La": {"Vzz_1e21_V_per_m2": 7.95, "asymmetry": 0.44, "isotope": "139La", "quadrupole_coupling_size_MHz": 39.6, "highest_NQR_line_MHz": 8.31}, "Cl1": {"Vzz_1e21_V_per_m2": 4.8, "asymmetry": 0.89, "Vzz_axis": "along a", "isotope": "35Cl", "quadrupole_coupling_size_MHz": 9.48, "highest_NQR_line_MHz": 5.33}, "Cl2": {"Vzz_1e21_V_per_m2": -1.81, "asymmetry": 0.81, "Vzz_axis": "at 81° to its shortest bond (to La)", "isotope": "35Cl", "quadrupole_coupling_size_MHz": 3.58, "highest_NQR_line_MHz": 1.97}, "Cl3": {"Vzz_1e21_V_per_m2": -4.86, "asymmetry": 0.42, "Vzz_axis": "at 78° to its shortest bond (to La)", "isotope": "35Cl", "quadrupole_coupling_size_MHz": 9.61, "highest_NQR_line_MHz": 4.94}}}, "structure": {"cell": {"a": 5.559, "b": 19.661, "c": 6.95, "beta": 92.97}, "sites": [["Ba", "4e", 0, 0.1747, 0.25], ["La", "4e", 0, 0.4213, 0.25], ["Cl", "4e", 0, 0.8691, 0.25], ["Cl", "8f", 0.0063, 0.3074, 0.9918], ["Cl", "8f", 0.2484, 0.464, 0.6049]], "relaxed_in": "r²SCAN+rVV10", "starting_structure": "a calculated one from the Alexandria database"}, "ground_state": {"method": "r²SCAN+rVV10", "program": "dft", "energy_above_hull_meV_per_atom": 10, "magnetic_order": "none"}, "notes_on_the_results": {"notes": ["By Löwdin's projections, Cl1's p orbital along the axis of Vzz holds 1.76 electrons, and the two across it 1.86 each on average; Cl2's p orbital along the axis of Vzz holds 1.84 electrons, and the two across it 1.81 each on average; Cl3's p orbital along the axis of Vzz holds 1.88 electrons, and the two across it 1.78 each on average. These counts move charge from anions to cations, so they compare only between sites with like neighbours, and to about 0.03 electron. In our tests an imbalance of under 0.2 electron followed the gradient poorly.", "Where the asymmetry is near 1, Vzz's sign and axis say little.", "The remaining notes are on the crystal's structure and ground state.", "Learned potentials relaxed some other structures of this formula and put them higher, and DFT didn't calculate them, so one may still be lower."]}, "run_times": {"this_property": ["r²SCAN+rVV10 single point with electric field gradients (14 atoms, 108 k-points): 11 s on 16 vCPUs (AMD EPYC).", "r²SCAN+rVV10 single point (14 atoms, 108 k-points): 18 s on 16 vCPUs (Intel Xeon).", "Together these used 7.7 vCPU-minutes."]}}